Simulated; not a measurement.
{"formula": "Na2Pt3In", "space_group": "R-3m", "property": "electric field gradients and quadrupole couplings", "method": {"name": "r²SCAN", "program": "dft", "known_error": "These runs use's own PAW data, which differ from the ground state's."}, "notes": ["The gradients are for atoms at rest. Vzz is the tensor's principal value of largest size. A coupling is the size of eQVzz/h, for the isotope's tabulated quadrupole moment Q (Stone, IAEA, INDC(NDS)-0833, 2021).", "Spin–orbit coupling is left out, which can move the gradients at and beside Pt and In. In our tests it moved some heavy elements' by next to nothing, and Bi's in Bi₂Se₃ by over half.", "We haven't compared a gradient at Pt with measurement, so the known error doesn't cover it."], "caution": "Some of these results are doubtful; see the notes after them.", "structure": {"cell": {"a": 5.469, "c": 13.171}, "sites": [["Na", "6c", 0, 0, 0.3821], ["Pt", "9d", 0.5, 0, 0.5], ["In", "3a", 0, 0, 0]], "relaxed_in": "r²SCAN", "starting_structure": "a calculated one from the Alexandria database"}, "values": {"sites": {"Na": {"Vzz_1e21_V_per_m2": -0.16, "asymmetry": 0.0, "isotope": "23Na", "quadrupole_coupling_size_MHz": 0.4, "highest_NQR_line_MHz": 0.2}, "Pt": {"Vzz_1e21_V_per_m2": -23.3, "asymmetry": 0.09, "Vzz_axis": "at 43° to its shortest bond (to In)"}, "In": {"Vzz_1e21_V_per_m2": -21.4, "asymmetry": 0.0, "isotope": "115In", "quadrupole_coupling_size_MHz": 400, "highest_NQR_line_MHz": 66.7}}}, "ground_state": {"method": "r²SCAN", "program": "dft", "energy_above_hull_meV_per_atom": 7, "magnetic_order": "none"}, "notes_on_the_results": {"notes": ["Among the atoms of Pt, Vzz lies along 3 different directions.", "By Löwdin's projections in the DFT code, Pt's d orbitals hold 9.18 electrons, and dxy + dx²−y² − (dxz + dyz)/2 − dz² is +0.23, with z along the axis of Vzz. These counts move charge from anions to cations, so they compare only between sites with like neighbours, and to about 0.03 electron. A positive imbalance makes Vzz more positive, but uneven p orbitals, which aren't counted, often outweigh it.", "The gradient at Pt is what is left of large parts that cancel.", "At Na and In, a coarser mesh of k-points may change the gradient by up to a quarter, or by 0.04 × 10²¹ V/m² where it is small.", "The remaining notes are on the crystal's structure and ground state.", "The crystal lies 7 meV per atom above another structure of this formula, one built by analogy with a form of Na₂LiPt₃, in space group P6_3/mmc."]}, "run_times": {"this_property": ["r²SCAN single point with electric field gradients (6 atoms, 15×15×15 k-mesh): 34 s on 4 vCPUs (Intel Xeon).", "r²SCAN single point with electric field gradients on a coarser k-mesh as a check (6 atoms, 12×12×12 k-mesh): 14 s on 4 vCPUs (Intel Xeon).", "r²SCAN single point (6 atoms, 9×9×9 k-mesh): 29 s on 4 vCPUs (Intel Xeon).", "Together these used 5.1 vCPU-minutes."]}}